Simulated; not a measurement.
{"formula": "In2Ti5N3", "space_group": "R-3m", "property": "surface energy and work function", "of": {"face": "(1 0 -1 1)", "terminations": ["In, with Ti at 0.75 Å, Ti at 1.01 Å, N at 1.58 Å, N at 1.95 Å and Ti at 2.40 Å beneath it as cut", "Ti, with N at 0.94 Å, In at 1.64 Å, Ti at 1.89 Å and Ti at 2.39 Å beneath it as cut"]}, "method": {"name": "r²SCAN on a slab", "program": "dft", "known_error": "In our r²SCAN tests, work functions were 0.2 eV too low on average and up to 0.7 (37 faces of 16 crystals), and five elements' mean surface energies within 21% of measurement; compounds' are untested."}, "notes": ["The surface stress is rough: in our test on one face of a metal, it went from 0.8 to 1.9 N/m with the mesh and the thickness.", "The cut isn't flat, but goes round some atoms.", "The cut breaks 31.8 Ti–Ti (2.86 to 3.06 Å), 11.9 Ti–N (2.06 to 2.16 Å), 9.9 In–Ti (2.98 Å) and 7.9 In–In (3.06 Å) bonds per nm², for the two new faces together.", "The slab's two sides differ, so its energy and stress are their means, and any pair of numbers is in the order of the terminations.", "The slab is bare and stoichiometric. A learned potential (PET-OMat) chose its cut and starting positions, from which r²SCAN relaxed it, with its middle held. A reconstruction may have been missed, and no other thickness was tried."], "values": {"mean_surface_energy_J_per_m2": 1.69, "work_function_eV": [3.82, 3.39], "mean_tensile_surface_stress_averaged_over_directions_N_per_m": 2.5, "outer_atoms_move_out_from_slab_middle_A": [{"In": 0.09}, {"Ti": -0.33}]}, "structure": {"cell": {"a": 3.06, "c": 49.282}, "sites": [["In", "6c", 0, 0, 0.0953], ["Ti", "3a", 0, 0, 0], ["Ti", "6c", 0, 0, 0.1894], ["Ti", "6c", 0, 0, 0.2867], ["N", "3b", 0, 0, 0.5], ["N", "6c", 0, 0, 0.3585]], "relaxed_in": "r²SCAN", "starting_structure": "a calculated one, made by putting other elements into a structure from the Materials Project or the Crystallography Open Database and relaxing it with the learned potential PET-OMat", "slab": {"atoms": 40, "thickness_A": 10.6, "surface_cell": {"a": 3.06, "b": 16.52, "gamma": 95.3}}}, "ground_state": {"method": "r²SCAN", "program": "dft", "energy_above_hull_meV_per_atom": 12, "magnetic_order": "none"}, "run_times": {"this_property": ["The learned potential PET-OMat, first guess at the structure, which DFT may not use (10 atoms): 11 s on 4 vCPUs (Intel Xeon).", "The learned potential PET-OMat, screening and relaxations of candidate slabs, 3 runs (at most 112 atoms): from 21 s (1 face) to 4.5 min (14 faces) on 16 vCPUs, summing to 6.2 min.", "r²SCAN relaxation in a fixed cell, 2 runs (40 atoms, 36 k-points, cell with vacuum): 55 s (5 steps) and 88 s (6 steps) on 16 vCPUs.", "r²SCAN single point, 4 runs: from 50 s (10 atoms, 1,296 k-points) to 2.2 min (10 atoms, 1,800 k-points) on 4 vCPUs, summing to 6.0 min.", "r²SCAN single point (40 atoms, 72 k-points, cell with vacuum): 1.8 min on 16 vCPUs (AMD EPYC).", "r²SCAN relaxation in a fixed cell (10 atoms, 144 k-points, cell with vacuum, 4 steps): 13 s on 16 vCPUs (Intel Xeon).", "r²SCAN relaxation in a fixed cell (10 atoms, 144 k-points, cell with vacuum, 5 steps): 32 s on 4 vCPUs (Intel Xeon Platinum 8259CL).", "r²SCAN single point, 2 runs (10 atoms, 324 k-points, cell with vacuum): 18 to 22 s each on 4 vCPUs (Intel Xeon 6975P-C).", "Together these used 3.3 vCPU-hours.", "These runs were for 4 cuts of its faces together."]}}